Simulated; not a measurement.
{"formula": "InHfTe2", "space_group": "R3m", "property": "optical response and colour of a metal", "method": {"name": "r²SCAN+rVV10", "program": "dft", "known_error": "In our tests on 21 metals, its reflectance near 633 nm missed the measured one by 4 percentage points in the median, but by 19 to 28 in copper, TiN and AuAl₂, and in an earlier test by 38 in VN."}, "notes": ["The spectrum is that of independent particles, without local fields or spin–orbit coupling. The free electrons' damping isn't calculated, but taken as 0.1 eV. The transitions between bands are smeared by 0.1 eV, and their lifetimes, which would smooth peaks and dips, are left out.", "A reflectance is a flat surface's at normal incidence, and the colour is that of its mirror reflection in daylight. They and ε are means over polarisations. The film is free-standing and has that mean ε, and the sunlight is AM1.5G. The sphere is far smaller than the wavelength, and a value for a range is a mean over photon energy. The dip is the lowest clear local minimum from 390 to 750 nm, and its place is only rough.", "The lowest plasmon is taken as the first energy at which ε₁ rises through zero with an ε₂ under 2, or under 5 if that zero is sharp. The strongest peak of energy loss can lie far higher. Over 8 eV ε₁ often grazes zero, so the plasmon can be many eV wide, and another zero could have counted. Its energy hasn't been tested against measurement."], "values": {"unscreened_plasma_energy_of_free_electrons_eV": 3.07, "least_unscreened_plasma_energy_over_polarisations_eV": 2.0, "polarisation_of_plasmon_and_onset": "across c", "lowest_plasmon_eV": 15.24, "interband_onset_eV": null, "reflectance_percent": {"450 nm": 35, "550 nm": 34, "633 nm": 44, "650 nm": 46}, "permittivity_at_633_nm": {"ε1": 1.9, "ε2": 9.7}, "dip_in_reflectance": {"wavelength_nm": 540, "reflectance_percent": 34}, "interband_ε2": {"0.5 eV": 13, "0.75 eV": 17, "1 eV": 25, "1.25 eV": 20, "1.5 eV": 17, "2 eV": 9.0, "3 eV": 9.8, "5 eV": 11}, "colour_CIELAB": {"L*": 66, "a*": 7, "b*": 1, "C*": 7}, "sunlight_absorbed_by_an_opaque_piece_percent": 55, "daylight_through_a_10_nm_film_percent": 45, "width_of_hyperbolic_range_eV": 0.0, "absorption_of_a_small_sphere_in_water_um2_per_um3": {"400 to 700 nm": 15, "700 to 1350 nm": 6.5}, "mean_interband_ε2_from_800_to_2500_nm": 19}, "structure": {"cell": {"a": 3.913, "c": 26.401}, "sites": [["In", "3a", 0, 0, 0], ["Hf", "3a", 0, 0, 0.1629], ["Te", "3a", 0, 0, 0.5637], ["Te", "3a", 0, 0, 0.7614]], "relaxed_in": "r²SCAN+rVV10", "starting_structure": "a calculated one from the Alexandria database"}, "ground_state": {"method": "r²SCAN+rVV10", "program": "dft", "energy_above_hull_meV_per_atom": 109, "magnetic_order": "none"}, "notes_on_the_results": {"notes": ["The free electrons' plasma energy is 3.07 eV (3.5 across c and 2.0 along c). The plasmon is given for light polarised across c, where the crystal conducts best. That polarisation's ε₁ first rises through zero at 0.63 eV, but with an ε₂ of 19 that is too damped to count as a plasmon. The lowest zero that is sharp, or has little loss, is the plasmon at 15.24 eV.", "Up to 8 eV, the mean ε₂ of the transitions between bands has local peaks of 25 at 1.0 eV and 17 at 4.0 eV. For light polarised across c, the ε₂ of the transitions between bands is already over 1 at 0.3 eV, the lowest energy that is looked at, so no onset is given. A clear window, in which it stays under 1 just above the plasmon, is looked for only where the plasmon lies under 5 eV.", "At 633 nm, by axis, ε is −2.5 + 10i across c and 11 + 8.5i along c. Depending on the polarisation, it reflects 48% across c and 36% along c, a contrast of 13 points by the unrounded values.", "Between 0.5 and 5 eV, a small sphere of it in water absorbs with its most prominent peak at 2.08 eV, where its cross-section for each volume is 18 μm² per μm³ and ε is −0.45 + 8.0i for the polarisation that absorbs most. By 5 eV that cross-section has risen further, to 49. The sphere's plasmon needs ε₁ near −3.5 and a small ε₂.", "From 1.59 eV to 2.10 eV, ε₁ is negative for one polarisation and positive for another, and that is the widest of several such stretches. But to count as hyperbolic it has to be larger in size than ε₂ in both, and no such range is 0.05 eV wide. Within that stretch it comes nearest at 1.88 eV, where ε is −3.4 + 12i across c and 10 + 8.4i along c."]}, "run_times": {"this_property": ["r²SCAN+rVV10 single point with independent-particle optics (4 atoms, 578 k-points, 289-point k-mesh for the optics, 74 bands, k·p interpolation between the k-points): 69 s on 4 vCPUs (Intel Xeon)."]}}